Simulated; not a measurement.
{"formula": "Pa(PO4)F2", "space_group": "Pmmn", "property": "relaxed structure and formation energy", "method": {"name": "r²SCAN+rVV10", "program": "dft", "known_error": "On compounds of Pa to Cm in our tests, with or without rVV10, it missed over 50 measured formation enthalpies by 0.07 to 0.08 eV per atom and 147 volumes by 2.2% on average. Its competing phases and elements may have used any of our builds. Put on one zero, their energies agreed within 0.13 meV per atom in nine of ten, but about one magnetic run in fifty ended in another state."}, "notes": ["The values with spin–orbit coupling rest on a further run, with no atom moved. All the others leave it out. With Pa to Cm we haven't tested the coupling's effect on the formation energy against measurement, and it can differ much between functionals and between programs.", "The hull is built from a list of measured and predicted phases of these elements, in the same method. Most of those were relaxed by a learned potential and then loosely by DFT, which in a few left the potential's cell as it was.", "In our tests the cohesive energies of Th to Cm missed by up to 1 eV per atom.", "A label such as O1 counts that element's sites, in the structure's order.", "Our list of phases has no other structure of this formula, so none was compared.", "Few compounds of Pa have been made, so a missing competing phase is likelier than usual.", "Protactinium has no stable isotope, so this crystal is radioactive.", "Where empty 5f levels set the gap, that in r²SCAN+rVV10 can be far narrower than a hybrid functional's, and we haven't tested it against measurement.", "With spin–orbit coupling a gap in r²SCAN+rVV10 is usually too narrow, so it needn't be nearer the real one than the gap without."], "values": {"formation_energy_eV_per_atom": -3.265, "energy_above_hull_meV_per_atom": 0, "cohesive_energy_eV_per_atom": 6.21, "band_gap_eV": 3.58, "gap_is_direct": true, "least_direct_gap_eV": 3.58, "density_g_per_cm3": 4.38, "volume_Å3_per_atom": 17.26, "magnetic_order": "none", "formation_energy_with_spin_orbit_eV_per_atom": -3.281, "band_gap_with_spin_orbit_eV": 3.48, "least_direct_gap_with_spin_orbit_eV": 3.49, "dimensions_of_bonding": 2, "is_polar": false, "nearest_neighbours_Å": {"P–O": 1.53, "Pa–F": 2.04}, "neighbours": {"Pa": "2 F at 2.04 Å and 4 O (2 at 2.19 and 2 at 2.20 Å) [PaF₂O₄ octahedron, angles 85 to 95°]", "P": "4 O (2 at 1.53 and 2 at 1.54 Å)", "O1": "1 P at 1.53 Å and 1 Pa at 2.20 Å", "O2": "1 P at 1.54 Å and 1 Pa at 2.19 Å", "F": "1 Pa at 2.04 Å"}, "lowest_mixture_of_other_formulas": [{"formula": "PaO(PO4)", "space_group": "C2/c", "share_of_atoms": 0.408, "formation_energy_eV_per_atom": -3.17, "structure_is_from": "Alexandria"}, {"formula": "PaF5", "space_group": "I-42d", "share_of_atoms": 0.3, "formation_energy_eV_per_atom": -4.044, "structure_is_from": "our own calculations"}, {"formula": "PaP4O12", "space_group": "P-1", "share_of_atoms": 0.283, "formation_energy_eV_per_atom": -2.645, "structure_is_by_analogy": true}, {"formula": "O2", "space_group": "C2/m", "share_of_atoms": 0.008, "formation_energy_eV_per_atom": -0.068, "structure_is_from": "the Materials Project"}], "energy_above_that_mixture_meV_per_atom": -7}, "structure": {"origin_choice": 2, "cell": {"a": 5.679, "b": 6.871, "c": 7.076}, "sites": [["Pa", "2a", 0.25, 0.25, 0.2501], ["P", "2b", 0.25, 0.75, 0.0894], ["O", "4e", 0.25, 0.5673, 0.2123], ["O", "4f", 0.529, 0.25, 0.0366], ["F", "4f", -0.0006, 0.25, 0.4572]], "relaxed_in": "r²SCAN+rVV10", "before_relaxation": {"source": "a calculated one from the Alexandria database", "space_group": "Pmmn", "origin_choice": 2, "cell": {"a": 5.747, "b": 6.94, "c": 7.487}, "sites": [["Pa", "2a", 0.25, 0.25, 0.2361], ["P", "2b", 0.25, 0.75, 0.0845], ["O", "4e", 0.25, 0.5674, 0.2014], ["O", "4f", 0.5295, 0.25, 0.0356], ["F", "4f", 0.0018, 0.25, 0.4336]]}}, "notes_on_the_results": {"notes": ["DFT reaches this structure both by itself and after a learned potential has taken the relaxation's first steps. No distortion of lower symmetry was looked for, except any that an order of spins or orbitals brings, so the crystal may be unstable against one.", "Through its 4 O and 2 F, Pa shares corners with 4 P. Through its 4 O, P shares corners with 4 Pa.", "The strongest bonds, judged by their lengths, form layers, and the shortest contact between those is O–F at 3.01 Å.", "The formation energy is relative to tetragonal Pa, black P (measured enthalpies usually start from red P or else from white P, which lies higher), O₂ molecules and F₂ molecules.", "No moments survive from a start with parallel spins.", "The band gap is direct, at Γ."]}, "run_times": {"relaxation_and_ground_state": ["The learned potential PET-MAD, first guess at the structure, which DFT may not use (16 atoms): 16 s on 4 vCPUs (AMD EPYC).", "r²SCAN+rVV10 single point, 3 runs (16 atoms): from 9 s (24 k-points) to 14 s (36 k-points, spin-polarised) on 4 vCPUs, summing to 36 s.", "r²SCAN+rVV10 relaxation, 2 runs (16 atoms): 8 s (160 k-points, 2 steps) and 16 s (36 k-points, 8 steps) on 16 vCPUs (AMD EPYC).", "r²SCAN+rVV10 relaxation (16 atoms, 24 k-points, 7 steps): 22 s on 4 vCPUs (Intel Xeon).", "r²SCAN+rVV10 single point with band energies (16 atoms, 36 k-points, bands at 73 k-points): 10 s on 16 vCPUs (AMD EPYC).", "r²SCAN+rVV10 single point with band energies (16 atoms, 36 k-points, bands at 22 k-points): 13 s on 4 vCPUs (Intel Xeon).", "r²SCAN+rVV10+SOC single point with band energies, 2 runs (16 atoms, 24 k-points): 10 s (with a search for the band edges over many further k-points) and 11 s (bands at 14 k-points) on 16 vCPUs (AMD EPYC).", "Together these used 20 vCPU-minutes."]}}